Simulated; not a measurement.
{"subject": "a clean grain boundary", "material": "Ti (hcp)", "boundary": "(11-23)[1-100] symmetric tilt boundary", "method": "Plane-wave PAW DFT in our DFT code, at 0 K, without vibrations or spin–orbit coupling. The cell is a periodic bicrystal of 50 atoms, with two equivalent boundaries about 14 Å apart. r²SCAN relaxed its atoms (to 0.01 eV/Å, from a shaken start in place of the program's test for saddles) and its third vector, with the other two held at r²SCAN's bulk lattice. The boundary's energy is the bicrystal's excess over the perfect crystal, on the same k-points in the plane. The work of separation is the energy to part one boundary into two faces in the same repeat, so it has no plastic work and no larger reconstruction. The faces are as the cut leaves them, and may keep part of the boundary. r²SCAN relaxed the faces on a coarser mesh, and their energy is on the bicrystal's. The values in PBEsol and RPBE are single points on r²SCAN's structures, scaled evenly to each method's own bulk volume. The bicrystal's mesh has 110 k-points, a Gaussian smearing of 0.15 eV is extrapolated to none, and the smooth cutoff's middle is 450 eV in r²SCAN, 450 eV in PBEsol and 450 eV in RPBE. The search for lower electronic states was on for these energies.", "search": "Potentials only proposed the structures. 3,322 trials, many with annealing, varied the grains' slide and the boundary's number of atoms, in repeats of up to 2 coincidence cells. Most ran on the learned potential NEP89, and the learned potential PET-MAD ranked the best. The first two searches, which were independent, ended on the same energy. r²SCAN relaxed 7 candidates, and this is the lowest that ended soundly, or the simplest within 0.003 J/m² plus 0.7% of it. The cut is the weakest that the potential found among 29 flat and wavy ones, with the two weakest compared in r²SCAN.", "lab_check": "This sort missed its lab check, of clean boundaries in metals. The median of three of our higher-energy boundaries stood for a polycrystal. The energies were measured hot, and ours are at 0 K. Works of separation are unchecked.", "our_tests": "These are of samples from all our crystals. Of 62 boundaries searched again, about three times as long and from other seeds, 4 fell by 3 to 5% in energy and no other by over 1%. In 30, grains 1.7 times as thick changed the energy by 1.3% on average (at most 6.5%), and the excess volume by 0.03 Å (10% of its mean). Relaxing 13 again, with no symmetry and the program's own tolerances and test for saddles, left 12 within 0.5%, while one grain of the other transformed. On six, VASP's r²SCAN was within 3% of our DFT code's in the work of separation, and in the energy within 4%, or 0.003 J/m² for a twin of 0.02.", "doubts": ["In our r²SCAN single points the ω phase lies about 15 meV an atom below hcp, so an ω-like core would be favoured.", "Some of these results are doubtful; see the notes after them."], "geometry": {"relation": "The upper grain is the lower one turned by 180° about the boundary's normal.", "disorientation_deg": 87, "lower_grain's_directions": {"x": "[1-100]", "y": "[11-2-2]"}, "r²SCAN_lattice_constants_A": [2.936, 2.936, 4.638], "in_series": ["symmetric tilt about [1-100], at 93° (the tilt angle, which is 0° on (0001))", "twins by 180° about the boundary's normal"]}, "boundary_energy_J_m2": {"r²SCAN": 0.694, "PBEsol": 0.677, "RPBE": 0.683}, "work_of_separation_J_m2": {"r²SCAN": 3.63, "PBEsol": 4.0, "RPBE": 3.23}, "agreement": "The methods agree on the sign of the boundary's energy, and span 2% of r²SCAN's value. The methods agree on the sign of the work of separation, and span 21% of r²SCAN's value.", "r²SCAN_plain_faces": {"about": "r²SCAN relaxed the perfect crystal's slab, 14 Å thick or more and in its smallest repeat, at the flat cut on this plane that the potential found weakest. Where the grains' planes differ, it's the mean of their two slabs. The work to those faces is the work of that cleaving less the boundary's energy.", "work_of_cleaving_the_perfect_crystal_J_m2": 4.31, "work_of_separation_to_those_faces_J_m2": 3.61}, "r²SCAN_form": {"about": "A bond joins atoms within 3.52 Å. An atom is disturbed if its nearest shells, of twelve or more atoms, lie, as a root mean square, over a tenth of the shortest bond from their places in either grain. A hole's radius is the distance from its middle to the nearest nucleus. Counts are for one boundary.", "excess_volume_A3_per_A2": 0.2, "repeat_in_coincidence_cells": 1, "repeat's_area_A2": 32.5, "the_boundary's_plane_is": "a mirror", "disturbed_atoms_per_nm2": 46.1, "net_bonds_missing_per_nm2": 15.4, "bonds_cut_in_separation_per_nm2": 43.0, "shortest_distances_A": {"bicrystal": {"Ti–Ti": 2.64}, "bulk": {"Ti–Ti": 2.87}}, "roomiest_hole's_radius_A": {"bicrystal": 2.07, "bulk": 2.05}}, "r²SCAN_sites": {"about": "The 12 most disturbed of the boundary's unlike sites, and then the bulk's.", "columns": ["element", "height_over_the_boundary_A", "in_each_repeat", "bonds", "shortest_bond_A", "mean_bond_A", "voronoi_volume_A3", "moment_muB"], "rows": [["Ti", 0.0, 1, 11, 2.69, 2.86, 16.3, 0.1], ["Ti", 0.0, 1, 11, 2.73, 2.93, 18.3, 0.15], ["Ti", 0.0, 1, 10, 2.81, 2.98, 19.4, 0.52], ["Ti", 1.45, 2, 11, 2.67, 2.93, 18.1, -0.21], ["Ti", 1.32, 2, 11, 2.64, 2.88, 16.8, -0.18], ["Ti", 2.5, 2, 11, 2.69, 2.86, 16.6, 0.01], ["Ti", 2.92, 2, 13, 2.76, 3.01, 18.3, 0.0], ["Ti", 2.75, 2, 11, 2.83, 2.95, 18.5, 0.12], ["Ti", 4.34, 2, 12, 2.75, 2.92, 17.5, -0.03], ["Ti", 3.89, 2, 12, 2.66, 2.91, 17.1, 0.0], ["Ti", 5.01, 2, 12, 2.78, 2.91, 17.3, -0.06], ["Ti", 5.45, 2, 12, 2.8, 2.94, 17.7, -0.03], ["Ti", "bulk", null, 12, 2.87, 2.9, 17.3, 0.0]]}, "r²SCAN_other_forms": [{"repeat_in_coincidence_cells": 1, "boundary_energy_J_m2": 0.709, "excess_volume_A3_per_A2": 0.19}, {"repeat_in_coincidence_cells": 2, "boundary_energy_J_m2": 0.765, "excess_volume_A3_per_A2": 0.0}], "r²SCAN_structure": {"about": "The relaxed bicrystal, in Cartesian Å. One boundary lies at z = 13.51, and the other at about 0.", "cell": [[5.085, 0.0, 0.0], [2.542, 6.396, 0.0], [0.0, 0.0, 27.016]], "atoms": ["Ti 2.11 4.84 0.00", "Ti 5.46 1.14 0.00", "Ti 4.64 3.84 0.00", "Ti 2.71 2.41 1.32", "Ti 5.08 6.15 1.45", "Ti 5.62 3.66 2.50", "Ti 4.77 0.96 2.75", "Ti 3.07 4.67 2.92", "Ti 2.19 1.96 3.89", "Ti 5.40 5.69 4.34", "Ti 4.62 3.03 5.01", "Ti 0.41 0.31 5.45", "Ti 2.08 4.05 5.79", "Ti 2.91 1.36 6.49", "Ti 4.71 5.03 7.02", "Ti 5.54 2.35 7.71", "Ti 7.22 6.08 8.06", "Ti 3.01 3.36 8.49", "Ti 2.23 0.71 9.16", "Ti 5.44 4.44 9.62", "Ti 4.55 1.73 10.58", "Ti 2.86 5.44 10.76", "Ti 2.00 2.74 11.01", "Ti 2.55 0.25 12.06", "Ti 4.91 3.99 12.19", "Ti 5.52 1.56 13.51", "Ti 2.17 5.26 13.51", "Ti 2.99 2.56 13.51", "Ti 4.91 3.99 14.83", "Ti 2.55 0.25 14.96", "Ti 2.00 2.74 16.01", "Ti 2.86 5.44 16.26", "Ti 4.55 1.73 16.43", "Ti 5.44 4.44 17.40", "Ti 2.23 0.71 17.85", "Ti 3.01 3.36 18.52", "Ti 7.22 6.08 18.96", "Ti 5.54 2.35 19.30", "Ti 4.71 5.03 20.00", "Ti 2.91 1.36 20.53", "Ti 2.08 4.05 21.22", "Ti 0.41 0.31 21.57", "Ti 4.62 3.03 22.00", "Ti 5.40 5.69 22.67", "Ti 2.19 1.96 23.13", "Ti 3.07 4.67 24.09", "Ti 4.77 0.96 24.26", "Ti 5.62 3.66 24.51", "Ti 5.08 6.15 25.57", "Ti 2.71 2.41 25.70"]}, "notes_on_the_results": {"doubts": ["With all its atoms free, the cleaved cell's thin grains or its second boundary changed, and r²SCAN's work of separation was 3.12 J/m². So the half of it around that boundary was held, which can leave the work a few per cent high.", "On the final mesh the cleaved cell has a force of 0.3 eV/Å left, counting its held atoms.", "The grains are distorted even in their middles (an atom's neighbours lie up to 0.22 Å from their places), so the two boundaries interact. ", "Its other forms may differ from it only in their grains' thickness.", "60% of the cell's atoms fit neither grain, so this is a wide layer, perhaps of another phase, whose energy needn't be a sharp boundary's and may depend on the cell.", "In r²SCAN the bicrystal is spin-polarised.", "In r²SCAN, PBEsol and RPBE the cleaved cell is spin-polarised."]}, "run_times": ["search for the boundary's low forms, on the learned potential NEP89 (in LAMMPS) and the learned potential PET-MAD, 2 runs: 771 to 820 s each on 16 vCPUs (AMD EPYC).", "r²SCAN relaxation of the bulk, in our DFT code (2 atoms): 21 s on 16 vCPUs (AMD EPYC).", "r²SCAN relaxation of one form of the boundary, with single points of it and of the perfect crystal, in our DFT code, 7 runs (46 to 100 atoms): 213 to 1,684 s each on 16 vCPUs (AMD EPYC, AMD EPYC 9755, Intel Xeon, Intel Xeon 6975P-C, Intel Xeon Platinum 8488C).", "r²SCAN single points of the bicrystal and the perfect crystal, in our DFT code (50 atoms): 3,356 s on 16 vCPUs (Intel Xeon).", "search for the weakest cut, on the learned potential PET-MAD, 2 runs (50 atoms): 63 to 86 s each on 16 vCPUs (AMD EPYC, Intel Xeon).", "r²SCAN relaxation and single point of the cleaved cell, in our DFT code (50 atoms): 7,439 s on 16 vCPUs (AMD EPYC).", "r²SCAN relaxation and single point of the cleaved cell, in our DFT code, 3 runs (28 to 50 atoms): 115 to 249 s each on one H100.", "PBEsol relaxation of the bulk, in our DFT code (2 atoms): 16 s on 16 vCPUs (AMD EPYC).", "PBEsol single points of the bicrystal and the perfect crystal, in our DFT code (50 atoms): 20 s on one H100.", "PBEsol single point of the cleaved cell, in our DFT code (50 atoms): 31 s on one H100.", "RPBE relaxation of the bulk, in our DFT code (2 atoms): 20 s on 16 vCPUs (AMD EPYC).", "RPBE single points of the bicrystal and the perfect crystal, in our DFT code (50 atoms): 20 s on one H100.", "RPBE single point of the cleaved cell, in our DFT code (50 atoms): 58 s on one H100.", "r²SCAN single points of the bicrystal and the perfect crystal, in our DFT code, 2 runs (46 to 94 atoms): 82 to 128 s each on one H100.", "search for the perfect crystal's weakest flat cut, on the learned potential PET-MAD (28 atoms): 23 s on 8 vCPUs (Intel Xeon)."]}